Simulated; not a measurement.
{"formula": "Sr5Sn3F", "space_group": "I4/mcm", "property": "Mössbauer parameters", "of": {"nucleus": "119Sn"}, "method": {"name": "r²SCAN", "program": "dft", "known_error": "In our tests its isomer shifts missed 27 measured ones by 0.12 mm/s on average, and its splittings were typically a quarter off, and too large for tin(II)."}, "notes": ["The parameters are for atoms at rest. Velocities are for the γ ray of 23.87 keV. The splitting has the sign of eQVzz, for the excited level's tabulated quadrupole moment Q of −132 mb (Stone, IAEA, INDC(NDS)-0833, 2021). A site's number counts its element's sites in the structure's order.", "The hyperfine field rests on the calculated magnetic order, leaves out its orbital and dipolar parts, and isn't given as a value. At Sb in Pd₂MnSb it was 15% too large (Phys. Rev. C 13, OSTI 7362589).", "The isomer shift is against CaSnO₃ or SnO₂, from the density at the nucleus by a straight line that is fitted to the measured shifts of 27 sites. How well it ranks similar crystals hasn't been tested.", "Spin–orbit coupling is left out, which can move the gradients at and beside Sn. In our tests it moved some heavy elements' by next to nothing, and Bi's in Bi₂Se₃ by over half.", "The gradients are those of the magnetic state, whose order, uneven filling of the orbitals or slight distortion can give a site a gradient or an asymmetry that the structure's symmetry forbids."], "caution": "The crystal's structure or ground state is in some doubt; see the notes after the results.", "values": {"sites": {"Sn1": {"isomer_shift_mm_per_s": 1.83, "quadrupole_splitting_mm_per_s": -0.78, "Vzz_1e21_V_per_m2": 9.42, "asymmetry": 0, "Vzz_axis": "along c", "contact_hyperfine_field_T": null}, "Sn2": {"isomer_shift_mm_per_s": 1.95, "quadrupole_splitting_mm_per_s": -1.32, "Vzz_1e21_V_per_m2": 14.6, "asymmetry": 0.72, "Vzz_axis": "at right angles to c (towards a neighbouring Sn)", "contact_hyperfine_field_T": null}}, "mean_isomer_shift_mm_per_s": 1.91}, "structure": {"cell": {"a": 8.583, "c": 16.093}, "sites": [["Sr", "4c", 0, 0, 0], ["Sr", "16l", 0.1614, 0.6614, 0.1524], ["Sn", "4a", 0, 0, 0.25], ["Sn", "8h", 0.3795, 0.8795, 0], ["F", "4b", 0, 0.5, 0.25]], "relaxed_in": "r²SCAN", "starting_structure": "a guess, made by putting other elements into another crystal's structure, and relaxing or resizing it with learned potentials"}, "ground_state": {"method": "r²SCAN", "program": "dft", "energy_above_hull_meV_per_atom": 0, "magnetic_order": "ferromagnetic", "kind_of_order_is_decided_in_this_method": false}, "notes_on_the_results": {"notes": ["At Sn1 the calculation gives a contact hyperfine field of −0.4 T, counted as positive along the crystal's net spin moment.", "At Sn2 the calculation gives a contact hyperfine field of −3.0 T, counted as positive along the crystal's net spin moment.", "By Löwdin's projections, Sn1's valence shell holds 1.35 s and 3.38 p electrons, of which the p orbital along the axis of Vzz holds 1.06 electrons, and the two across it 1.16 each on average; Sn2's valence shell holds 1.33 s and 3.14 p electrons, of which the p orbital along the axis of Vzz holds 0.86 electrons, and the two across it 1.14 each on average. These counts move charge from anions to cations, so they compare only between sites with like neighbours, and to about 0.03 electron. In our tests such counts followed large changes of a gradient, but not always those of about 10%. In a few test crystals an s electron was worth about +3.6 mm/s of shift, and a p electron −0.4.", "The remaining notes are on the crystal's structure and ground state.", "The magnetic order is undecided, since a rougher run with opposed spins, which are slight within the atomic spheres, ended near or below parallel spins and wasn't followed up. DFT often gives a metal weak moments that the real one lacks, so this one's may not be real."]}, "run_times": {"this_property": ["r²SCAN single point with electric field gradients, 2 runs (18 atoms, spin-polarised): 58 s (147 k-points) and 82 s (392 k-points) on 16 vCPUs (AMD EPYC).", "r²SCAN single point (18 atoms, 147 k-points, spin-polarised): 69 s on 16 vCPUs (AMD EPYC).", "Together these used 56 vCPU-minutes."]}}